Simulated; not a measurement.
{"formula": "PtTiO4", "space_group": "I4_1md", "property": "Seebeck coefficient against doping and temperature", "of": {"carriers": "electrons"}, "method": {"name": "Boltzmann equation at a constant relaxation time, on r²SCAN's bands with spin–orbit coupling", "program": "The DFT code and BoltzTraP2 26.3.1", "known_error": "In our only tests with gaps over 1 eV in r²SCAN, on three oxides and TiCoSb, whose gaps reach 2.2 eV, it fell short of all 14 measured coefficients, typically by a third."}, "notes": ["BoltzTraP2 interpolated the bands from 116 k-points that symmetry leaves distinct, and misses further points near the edges by about 2 meV.", "Each mass is that of one parabolic band with as many electrons and the same conductivity or Seebeck coefficient. Those are of the electrons alone, and count the undoped crystal's own among them.", "The values without an axis are for grains of all orientations side by side.", "While one sign of carrier conducts, the coefficient depends on how the relaxation time changes with energy, and not on its length. The second set of values has scattering in proportion to the density of states, which in doped crystals missed measurements by more, nearly always falling short, and sometimes had the wrong sign.", "Doping only moves the Fermi level in the static crystal's bands, which is crude at 10²¹ per cm³. Phonon drag and polarons are left out, and whether the crystal can be so doped or so heated isn't calculated."], "caution": "Some of these results are doubtful; see the notes after them.", "values": {"net_doping_per_cm3": [1e+18, 1e+19, 1e+20, 1e+21], "seebeck_coefficient_microvolt_per_K": {"300 K": [-560, -363, -179, -50], "600 K": [-655, -458, -264, -106], "900 K": [-491, -515, -324, -151]}, "seebeck_coefficient_with_scattering_by_density_of_states_microvolt_per_K": {"300 K": [-497, -302, -128, -7], "600 K": [-590, -392, -200, -39], "900 K": [-528, -444, -251, -74]}, "seebeck_coefficient_by_axis_microvolt_per_K": {"a": {"300 K": [-559, -362, -178, -57], "600 K": [-657, -460, -266, -108], "900 K": [-514, -515, -324, -148]}, "c": {"300 K": [-563, -366, -182, -37], "600 K": [-652, -454, -260, -102], "900 K": [-452, -514, -325, -158]}}, "conductivity_over_relaxation_time_1e18_per_ohm_m_s": {"300 K": [0.025, 0.25, 2.4, 17], "600 K": [0.021, 0.21, 2.0, 16], "900 K": [0.028, 0.17, 1.7, 14]}, "conductivity_over_relaxation_time_by_axis_1e18_per_ohm_m_s": {"a": {"300 K": [0.024, 0.24, 2.3, 17], "600 K": [0.02, 0.2, 2.0, 16], "900 K": [0.027, 0.17, 1.6, 14]}, "c": {"300 K": [0.027, 0.27, 2.6, 17], "600 K": [0.023, 0.23, 2.2, 16], "900 K": [0.03, 0.18, 1.8, 14]}}, "undoped_seebeck_coefficient_microvolt_per_K": {"600 K": -282, "900 K": -231}, "undoped_seebeck_coefficient_with_scattering_by_density_of_states_microvolt_per_K": {"600 K": -588, "900 K": -412}, "undoped_seebeck_coefficient_by_axis_microvolt_per_K": {"a": {"600 K": -337, "900 K": -277}, "c": {"600 K": -194, "900 K": -156}}, "undoped_conductivity_over_relaxation_time_1e18_per_ohm_m_s": {"600 K": 0.00041, "900 K": 0.02}, "undoped_conductivity_over_relaxation_time_by_axis_1e18_per_ohm_m_s": {"a": {"600 K": 0.00038, "900 K": 0.018}, "c": {"600 K": 0.00047, "900 K": 0.023}}, "undoped_carriers_of_each_sign_per_cm3": {"600 K": 1.3e+16, "900 K": 7.7e+17}, "fermi_level_above_the_conduction_band_bottom_eV": {"300 K": [-0.1, -0.04, 0.03, 0.18], "600 K": [-0.27, -0.15, -0.02, 0.16], "900 K": [-0.43, -0.28, -0.1, 0.12]}, "conductivity_mass_in_electron_masses": {"300 K": [1.1, 1.1, 1.2, 1.6], "600 K": [1.3, 1.3, 1.4, 1.8], "900 K": [1.6, 1.7, 1.7, 2.0]}, "seebeck_mass_in_electron_masses": {"300 K": [1.7, 1.7, 1.7, 1.7], "600 K": [1.8, 1.8, 1.8, 1.9], "900 K": [1.9, 1.9, 1.9, 2.1]}, "highest_power_factor_over_relaxation_time_1e10_W_per_m_K2_s": {"300 K": 8.0, "600 K": 19, "900 K": 32}, "doping_at_that_power_factor_per_cm3": {"300 K": 2e+20, "600 K": 4e+20, "900 K": 1e+21}, "seebeck_coefficient_at_that_power_factor_microvolt_per_K": {"300 K": -144, "600 K": -152, "900 K": -151}, "gap_of_these_bands_eV": 1.04}, "structure": {"cell": {"a": 6.497, "c": 6.086}, "sites": [["Pt", "4a", 0, 0, 0], ["Ti", "4a", 0, 0, 0.4932], ["O", "8b", 0, 0.3052, 0.5048], ["O", "8b", 0, 0.3063, 0.9893]], "relaxed_in": "r²SCAN", "starting_structure": "a calculated one from the Alexandria database"}, "ground_state": {"method": "r²SCAN", "program": "dft", "energy_above_hull_meV_per_atom": 18, "magnetic_order": "none"}, "notes_on_the_results": {"notes": ["The undoped crystal's own electrons and holes change the coefficient by 10 μV/K or more up to 10¹⁸ per cm³ at 900 K, and the second set's often at heavier doping and lower temperature too. Those values hang on the gap, and on giving electrons and holes the same relaxation time. r²SCAN usually makes a gap too narrow. HSE06 gives these bands a gap of 2.34 eV.", "The bands have a gap of 1.04 eV, against a gap of 1.03 eV without spin–orbit coupling.", "Within 0.3 eV of their bottom, the conduction bands have minima at a point near k = (0, 0, 0.81) (2 valleys). Here k is in the reciprocal axes of the conventional cell. Valleys with a barrier of under 15 meV between them count as one.", "The undoped values hang on the gap, and the coefficient above all on the assumption that electrons and holes have the same relaxation time. At 600 K they hold only for a perfect crystal, since a real one's defects can outnumber so few carriers. At 300 K the gap is too wide for the sums to give them.", "The highest power factor is sought among the dopings of 10¹⁷ to 10²¹ per cm³ that give the coefficient the carriers' own sign, and leave the Fermi level within 0.5 eV of the gap. At 900 K it is still rising at one of those limits.", "The remaining notes are on the crystal's structure and ground state.", "In our tests on compounds of Rh, Ir, Pd, Pt or Au with oxygen or a halogen, so narrow a gap in r²SCAN was typically 45 to 65% narrower than HSE06's, which may itself be too wide."]}, "run_times": {"this_property": ["r²SCAN+SOC single point with band energies, 2 runs (12 atoms, 4×4×4 k-mesh): 6 s (bands at 40 k-points) and 11 s (bands at 95 k-points) on 16 vCPUs (AMD EPYC).", "r²SCAN+SOC single point with band energies (12 atoms, 4×4×4 k-mesh, bands at 13 k-points): 26 s on 4 vCPUs (Intel Xeon).", "BoltzTraP2, band interpolation and Boltzmann transport (12 atoms, 20 bands, 116 irreducible k-points): 14 s on 4 vCPUs (AMD EPYC).", "BoltzTraP2, band interpolation and search for valleys (12 atoms, 20 bands, 116 irreducible k-points): 4 s on 4 vCPUs (AMD EPYC).", "Together these used 7.5 vCPU-minutes."]}}